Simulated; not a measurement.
{"formula": "ZrAsO4", "space_group": "Cm", "property": "dielectric response", "method": {"name": "r²SCAN perturbation theory, at 0 K", "program": "dft", "known_error": "In our tests against measurements, in r²SCAN, electronic permittivities under 5, in transition metals' compounds, were typically 10% off (4 crystals), and static ones under 20 were 4% off (85, mostly measured at room temperature)."}, "notes": ["The indices and the reflectance, at normal incidence, hold well below the gap and above the vibrations, and the polarisability is by Clausius and Mossotti's relation. A single permittivity is a mean over directions, and the single index and the reflectance follow from the mean electronic permittivity. The principal indices are listed lowest first, and the birefringence is their spread.", "Tensors have x along a and y in the plane of a and b, and a Born tensor is that of the atom at its site's listed position, with a row for each direction of the field. An element's sites are numbered in the structure's order.", "The listed frequencies are harmonic, at Γ and transverse, with each degenerate set given once. Stability away from Γ wasn't calculated.", "The static permittivity is for a cell that keeps its shape, so it leaves out any part from a piezoelectric strain.", "The remaining notes are on the crystal's structure and ground state.", "The gap in r²SCAN is typically 20 to 30% too narrow, by our tests."], "values": {"static_permittivity": 11.6, "electronic_permittivity": 3.69, "ionic_permittivity": 7.92, "refractive_index": 1.92, "principal_refractive_indices": [1.859, 1.877, 2.019], "birefringence": 0.16, "reflectance_below_the_gap": 0.099, "electronic_polarisability_Å3_per_formula_unit": 10.1, "static_permittivity_tensor": [[13.0, 0, -0.73], [0, 12.3, 0], [-0.73, 0, 9.54]], "electronic_permittivity_tensor": [[4.08, 0, -0.02], [0, 3.46, 0], [-0.02, 0, 3.52]], "born_charges_e": [{"site": "Zr1", "mean": 5.78, "tensor": [[6.81, 0, 1.18], [0, 5.53, 0], [0.09, 0, 4.99]]}, {"site": "Zr2", "mean": 5.3, "tensor": [[6.54, 0, -0.11], [0, 5.2, 0], [0.33, 0, 4.16]]}, {"site": "As1", "mean": 2.76, "tensor": [[3.65, 0, -0.43], [0, 2.39, 0], [-0.29, 0, 2.23]]}, {"site": "As2", "mean": 4.08, "tensor": [[4.05, 0, -0.46], [0, 3.55, 0], [-0.04, 0, 4.65]]}, {"site": "O1", "mean": -2.01, "tensor": [[-1.17, 0, 0.21], [0, -1.22, 0], [0.32, 0, -3.65]]}, {"site": "O2", "mean": -2.76, "tensor": [[-5.62, 0, -1.43], [0, -1.17, 0], [-1.28, 0, -1.5]]}, {"site": "O3", "mean": -2.06, "tensor": [[-3.54, 0, -0.97], [0, -1.0, 0], [-0.62, 0, -1.64]]}, {"site": "O4", "mean": -2.28, "tensor": [[-4.48, 0, -1.59], [0, -0.89, 0], [-0.76, 0, -1.47]]}, {"site": "O5", "mean": -2.16, "tensor": [[-1.54, 0.42, 0.6], [0.43, -2.98, -0.51], [0.54, -0.34, -1.97]]}, {"site": "O6", "mean": -2.24, "tensor": [[-1.58, 0.34, 1.2], [0.26, -3.21, -0.54], [0.59, -0.09, -1.92]]}], "infrared_active_frequencies_cm-1": [53, 111, 140, 150, 151, 158, 183, 206, 208, 222, 247, 248, 276, 278, 302, 307, 326, 342, 364, 373, 399, 428, 451, 462, 540, 590, 701, 712, 778, 847, 873, 912, 926], "permittivity_that_each_adds": [0.05, 0.0, 0.24, 0.41, 0.0, 0.23, 0.22, 1.76, 0.19, 0.03, 0.88, 0.02, 0.43, 0.04, 0.09, 0.03, 0.62, 0.1, 0.08, 0.15, 0.0, 0.2, 0.07, 0.2, 0.47, 0.38, 0.15, 0.56, 0.11, 0.07, 0.05, 0.03, 0.03], "other_optical_frequencies_cm-1": [], "highest_polar_longitudinal_frequency_cm-1": 990}, "structure": {"cell": {"a": 8.721, "b": 6.669, "c": 6.525, "beta": 109.68}, "sites": [["Zr", "2a", 0, 0, 0], ["Zr", "2a", 0.4659, 0, 0.1937], ["As", "2a", 0.5447, 0, 0.7677], ["As", "2a", 0.9133, 0, 0.4271], ["O", "2a", 0.0278, 0, 0.689], ["O", "2a", 0.238, 0, 0.1572], ["O", "2a", 0.7157, 0, 0.3925], ["O", "2a", 0.7508, 0, 0.8863], ["O", "4b", 0.4712, 0.3129, 0.2909], ["O", "4b", 0.4924, 0.1815, 0.9395]], "relaxed_in": "r²SCAN", "starting_structure": "a calculated one from the Open Quantum Materials Database"}, "ground_state": {"method": "r²SCAN", "program": "dft", "energy_above_hull_meV_per_atom": 45, "magnetic_order": "none"}, "notes_on_the_results": {"notes": ["Of the 7.92 that the ions add to the mean permittivity, 1.76 comes from the vibration at 206 cm⁻¹ (kinetic energy 57% O and 39% Zr) and 0.88 from that at 247 cm⁻¹ (48% Zr, 26% As and 26% O). The lowest vibration that adds 0.1 or more is at 140 cm⁻¹ (46% O, 44% As and 10% Zr), and adds 0.24. The polar vibrations' mean frequency, weighted by what each adds and taken over inverse squares, is 246 cm⁻¹. That leaves out those under 140 cm⁻¹, which together add only 0.05.", "The lowest optical vibration's kinetic energy is 95% O, and the highest one's 94% O."]}, "run_times": {"this_property": ["r²SCAN DFPT Γ-point phonons, permittivity and Born charges with their ground state (12 atoms, 48 k-points, further k-points of its own for the field's response): 27 s on 16 vCPUs (AMD EPYC)."]}}